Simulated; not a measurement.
{"formula": "CuAlTeS", "space_group": "Cc", "property": "second-order optical susceptibility", "method": {"name": "r²SCAN perturbation theory to third order, for the electrons at low frequency with the ions held", "program": "The DFT code for the response for the crystal's structure, with our own scripts for the figures over directions", "known_error": "In our tests on 17 crystals with gaps over 1.5 eV in r²SCAN, a main entry was typically 15% from the one measured with infrared light and at worst 3 times it, in NaNO₂, and small entries were far rougher."}, "notes": ["The response has local fields but no excitons, and keeps r²SCAN's own gap, which is about 1.8 eV on its k-mesh, though a mesh can miss the band edges.", "d is half of χ⁽²⁾, in Voigt's notation with x along a, y along b and z normal to both. Symmetry, and Kleinman's at low frequency, gives the entries that aren't listed, and all change sign in the inverted crystal.", "A powder's d is Kurtz and Perry's root mean square over orientations, which ignores phase matching. The largest d is a size, without its sign.", "Copper's filled 3d levels lie too high in r²SCAN, which often makes the gap far too narrow, so the electrons' response may be several times too large.", "The values leave out spin–orbit coupling.", "The remaining notes are on the crystal's structure and ground state.", "r²SCAN puts Cu's and Ag's filled d levels too high, so such a compound's gap is typically 0.6 to 1.1 eV too narrow, and can close."], "structure": {"cell": {"a": 8.003, "b": 8.001, "c": 6.83, "beta": 124.73}, "sites": [["Cu", "4a", 0, 0.1511, 0], ["Al", "4a", 0.0449, 0.3941, 0.4986], ["Te", "4a", 0.148, 0.121, 0.7497], ["S", "4a", 0.15, 0.3788, 0.249]], "relaxed_in": "r²SCAN", "starting_structure": "a calculated one from the Open Quantum Materials Database"}, "values": {"powder_d_pm_per_V": 13.8, "largest_d_with_pump_and_harmonic_polarised_alike_pm_per_V": 22.7, "light_polarised_for_that_d": "at θ = 44° from z and φ = 0° from x", "d_pm_per_V": {"d13": -14.6, "d32": 8.5, "d12": -8.44, "d31": -6.24, "d11": -4.05, "d33": 2.56}, "refractive_indices_for_light_polarised": {"at θ = 43° from z and φ = 180° from x": 2.731, "along b": 2.741, "at θ = 47° from z and φ = 0° from x": 2.748}, "miller_ratio_pm_per_V": 0.05}, "ground_state": {"method": "r²SCAN", "program": "dft", "energy_above_hull_meV_per_atom": 45, "magnetic_order": "none"}, "notes_on_the_results": {"notes": ["Miller's ratio is the powder's d over the cube of the mean linear susceptibility. The run bounds its own numerical error at 0.05 pm/V in an entry of d, which leaves out the errors of the cutoff and the PAW data.", "The structure was relaxed with older ones."]}, "run_times": {"this_property": ["r²SCAN DFPT Raman tensors and χ⁽²⁾ with their ground state (8 atoms, 4×4×4 k-mesh, further k-points of its own for the field's response): 7.2 min on 16 vCPUs (Intel Xeon)."]}}